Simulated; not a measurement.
{"material": "Al0.75Sc0.25N with Ca on 6.25% of the cation sites and compensating vacancies on 2.08% of the N sites, stress-free", "series": ["Wurtzites with 3 Ca on cation sites and 1 anion vacancy, in a cell of 48 formula units, stress-free: the host changes", "Al0.75Sc0.25N with 3 X on cation sites and 1 anion vacancy, in a cell of 48 formula units, stress-free: the element X changes", "Al0.75Sc0.25N with 3n Ca on cation sites and n anion vacancies, in a cell of 48 formula units, stress-free: the number n changes"], "method": "Plane-wave PAW DFT in our DFT code, with static nuclei, in a neutral periodic cell of 48 formula units, Al33Sc12Ca3N47. Structures were searched with the learned potential PET-MAD, which also proposed the steps, and relaxed on r²SCAN+rVV10's forces at the k-point (¼, ¼, ¼). Values in r²SCAN, PBEsol and LDA are each relaxed again in that functional, on its own lattice, and HSE06's are single points on the r²SCAN+rVV10 structures. Energies, gaps and charges are taken on four k-points that include Γ, after a search for lower electronic states, which also tries spin in the main method, and in the others if the gap is narrow. A gap is between the last filled and the first empty level there, a defect's included. The smooth cutoff is centred at 570 eV, or 510 eV in HSE06. The cell's size and c/a are free, and it keeps its hexagonal shape. The cations are in one fixed quasi-random arrangement. Coordinations are Hoppe's effective ones, with their weighted bond lengths. The dopants' and vacancies' sites aren't searched again in the reversed state, so it can differ in energy. Uniform reversal is a climbing elastic band on which the columns of atoms along c are held in step. The atoms are otherwise free. A barrier is its top over the starting state. That top wasn't tested for a second unstable direction, so a lower way may lie beside it. The polarisation is half the charge that a reversal moves along c, by Berry phases. Those phases, and the images' and the reversed state's energies, are at (¼, ¼, ¼). The steepest slope is the field along c at which the band's own path would run downhill throughout. Nothing is relaxed in a field, so it only estimates the intrinsic coercive field. Real films switch by nuclei and moving walls, at lower fields. The free path holds no atoms, and its barrier depends on the cell's size. It was searched with PET-MAD, on which its way between the saddles rests. The other methods have only the saddle that is highest in the main one.", "known_errors": ["The checks against measurements give mean differences, for r²SCAN+rVV10 unless another method is named. Our marks were set beforehand. A value's is in brackets, and changes between compositions or stresses have to be within 50% of their size, with 80% going the right way.", "The polarisation, against the remanent one of AlScN, AlBN, AlYN, AlGdN, GaScN and ZnMgO films: 7% off on 15 values (mark 10%); the changes are 37% off; 6 of 6 go the right way. This met our marks.", "The steepest slope of a uniform reversal's energy against its polarisation, in stress-free cells, against alloy films' coercive fields: 4.0 times as large on 9 values (mark 50%). This missed our marks. In clamped AlScN it's 6 times. Films switch by nuclei and moving walls.", "That slope's relative changes, against those of coercive fields: the changes are 39% off; 12 of 14 go the right way. This met our marks.", "Barriers have no measured values. Other dopants weren't checked, nor the effects of vacancies.", "VASP's r²SCAN+rVV10 differs by 1% on 6 barriers (of 228 meV per formula unit on average).", "In undoped crystals, on 24 barriers (of 409 meV per formula unit on average), the differences from the RPA are 3% for r²SCAN+rVV10, 4% for r²SCAN, 8% for PBEsol, 4% for LDA and 2% for HSE06.", "The free path is searched twice, the second time harder, and the lower sound one is kept. ", "Our DFT code warns that the Berry phases' mesh is coarse, but 2×2×4 k-points changed 7 polarisations by 0.2% at most.", "Another quasi-random arrangement of the dopants changed 12 uniform barriers by 4% on average, and 19 meV per formula unit at most."], "starting_state": {"r²SCAN+rVV10": {"a_A": 3.277, "c_A": 4.961, "c_over_a": 1.514, "mean_u": 0.4036, "least_and_most_buckling_of_a_column_A": [0.06, 0.66], "volume_per_cation_site_A3": 23.07, "by_element": {"Al": {"coordination": 3.9, "bond_A": 1.899, "bader_charge_e": 2.49}, "Sc": {"coordination": 4.0, "bond_A": 2.091, "bader_charge_e": 1.89}, "Ca": {"coordination": 3.8, "bond_A": 2.293, "bader_charge_e": 1.43}, "N": {"coordination": 3.7, "bond_A": 1.937, "bader_charge_e": -2.32}}}, "gap_eV": {"r²SCAN+rVV10": 2.51, "HSE06": 3.23}}, "uniform_reversal": {"by the layered hexagonal structure": {"motion": "Each buckled layer flattens, and buckles the other way.", "barrier_meV_per_formula_unit": {"r²SCAN+rVV10": 88.1, "r²SCAN": 96.1, "PBEsol": 59.8, "LDA": 54.3, "HSE06": 86.8}, "polarisation_uC_per_cm2": {"r²SCAN+rVV10": 101.4, "r²SCAN": 102.4, "PBEsol": 99.8, "LDA": 100.1}, "steepest_slope_as_a_field_there_and_back_MV_per_cm": {"r²SCAN+rVV10": [16.0, 12.1], "r²SCAN": [17.0, 13.3], "PBEsol": [11.9, 8.8], "LDA": [11.6, 8.0]}, "reversed_state's_energy_meV_per_formula_unit": {"r²SCAN+rVV10": 16.3, "r²SCAN": 14.9, "PBEsol": 15.4, "LDA": 17.0}, "r²SCAN+rVV10": {"anions'_mean_travel_against_the_cations_A": 0.979, "effective_charge_of_an_anion_over_that_travel_e": -3.05, "images": {"charge_switched_uC_per_cm2": [0.0, 6.3, 14.8, 27.0, 44.9, 69.7, 103.4, 128.6, 154.3, 173.4, 187.0, 196.4, 202.9], "energy_meV_per_formula_unit": [0.0, 6.4, 24.4, 51.8, 77.5, 87.6, 84.4, 86.1, 78.3, 59.3, 37.7, 21.8, 16.3], "largest_force_left_eV_per_A": 0.06}}, "top": {"r²SCAN+rVV10": {"a_A": 3.419, "c_A": 4.38, "c_over_a": 1.281, "mean_u": 0.4735, "least_and_most_buckling_of_a_column_A": [-0.03, 0.17], "volume_per_cation_site_A3": 22.17, "by_element": {"Al": {"coordination": 4.1, "bond_A": 1.944, "bader_charge_e": 2.5}, "Sc": {"coordination": 4.7, "bond_A": 2.113, "bader_charge_e": 1.88}, "Ca": {"coordination": 4.4, "bond_A": 2.266, "bader_charge_e": 1.41}, "N": {"coordination": 4.1, "bond_A": 1.985, "bader_charge_e": -2.33}}}, "gap_eV": {"r²SCAN+rVV10": 1.66, "HSE06": 2.32}}}}, "lowest_free_path_found": {"search": "PET-MAD relaxed 10 paths, towards 1 reversed state. The one that was kept, by its r²SCAN+rVV10 top, began as the route by the layered hexagonal structure, taken by single columns. It has 18 high summits in PET-MAD, of which r²SCAN+rVV10 refined 2.", "barrier_meV_per_formula_unit": {"r²SCAN+rVV10": 65.4, "r²SCAN": 62.4, "PBEsol": 62.1, "HSE06": 62.5}, "r²SCAN+rVV10": {"barrier_eV_per_cell": 3.14, "barrier_over_the_lowest_uniform_one": 0.74, "columns_at_the_top": {"under a fifth of the way": 8, "on their way": 2, "over four fifths of the way": 14}}, "top": {"r²SCAN+rVV10": {"a_A": 3.281, "c_A": 5.028, "c_over_a": 1.533, "mean_u": 0.5264, "least_and_most_buckling_of_a_column_A": [-0.69, 0.67], "volume_per_cation_site_A3": 23.44, "by_element": {"Al": {"coordination": 3.8, "bond_A": 1.895, "bader_charge_e": 2.49}, "Sc": {"coordination": 4.1, "bond_A": 2.093, "bader_charge_e": 1.88}, "Ca": {"coordination": 3.6, "bond_A": 2.271, "bader_charge_e": 1.44}, "N": {"coordination": 3.6, "bond_A": 1.934, "bader_charge_e": -2.32}}}, "gap_eV": {"r²SCAN+rVV10": 1.9, "HSE06": 2.61}}}, "changes": {"from": "AlN with Sc on 25% of the cation sites, stress-free", "the barrier to uniform reversal by the layered hexagonal structure, in meV per formula unit": {"r²SCAN+rVV10": -29.3, "r²SCAN": -30.7, "PBEsol": -25.6, "LDA": -25.5, "HSE06": -28.5, "methods_agree_on_the_sign": "yes"}, "the barrier on the lowest free path found, in meV per formula unit": {"r²SCAN+rVV10": -9.8, "r²SCAN": -10.8, "HSE06": -9.8, "methods_agree_on_the_sign": "yes"}, "the polarisation that reverses by the layered hexagonal structure, in μC/cm²": {"r²SCAN+rVV10": -15.5, "r²SCAN": -14.9, "PBEsol": -15.8, "LDA": -16.5, "methods_agree_on_the_sign": "yes"}}, "r²SCAN+rVV10_structure_at_the_top_by_the_layered_hexagonal_structure": {"cell_A": [[10.256, 0.0, 0.0], [0.0, 11.843, 0.0], [0.0, 0.0, 8.76]], "fractional_positions": {"Al": "0.9976 0.0009 0.9874; 0.1558 0.2494 0.9805; 0.9992 0.1606 0.2349; 0.1693 0.4012 0.2479; 0.9956 0.0001 0.4811; 0.1539 0.2436 0.4900; 0.9940 0.1584 0.7350; 0.1855 0.3991 0.7265; 0.0055 0.4890 0.0111; 0.1601 0.9209 0.2385; 0.9967 0.4915 0.4434; 0.1648 0.7523 0.4916; 0.9884 0.6921 0.7233; 0.1579 0.9214 0.7307; 0.3287 0.1712 0.2391; 0.4991 0.4098 0.2390; 0.5057 0.2467 0.4825; 0.3271 0.4943 0.9862; 0.5007 0.7573 0.9803; 0.5012 0.9239 0.2361; 0.5034 0.7581 0.4866; 0.5010 0.9191 0.7321; 0.8413 0.2403 0.9842; 0.6667 0.1601 0.2410; 0.6675 0.0008 0.4876; 0.8344 0.2400 0.4862; 0.6731 0.1617 0.7298; 0.8288 0.7586 0.9846; 0.8319 0.9262 0.2414; 0.6694 0.5046 0.4812; 0.8221 0.7596 0.4826; 0.6681 0.6803 0.7309; 0.8351 0.9228 0.7253", "Sc": "0.1585 0.7509 0.9751; 0.3247 0.0011 0.9848; 0.5011 0.2479 0.9862; 0.3297 0.9971 0.4782; 0.3309 0.1671 0.7266; 0.5074 0.4171 0.7269; 0.3345 0.6706 0.2293; 0.3312 0.4967 0.4765; 0.3374 0.6693 0.7303; 0.6719 0.9964 0.9778; 0.8267 0.3991 0.2264; 0.6613 0.6758 0.2300", "Ca": "0.9955 0.6690 0.2366; 0.8571 0.4188 0.7258; 0.6739 0.5062 0.9759", "N": "0.9987 0.0004 0.2227; 0.1615 0.2470 0.2183; 0.0001 0.1610 0.4645; 0.1465 0.4071 0.4923; 0.9986 0.0008 0.7124; 0.1479 0.2469 0.7193; 0.0008 0.1607 0.9720; 0.1585 0.4174 0.9437; 0.0172 0.4816 0.2267; 0.1734 0.7663 0.2173; 0.9980 0.6499 0.5039; 0.1502 0.9113 0.4694; 0.1549 0.7600 0.7176; 0.9790 0.6451 0.9395; 0.1508 0.9221 0.9634; 0.3288 0.0055 0.2263; 0.5008 0.2436 0.2317; 0.3266 0.1797 0.4684; 0.5081 0.4095 0.4670; 0.3291 0.9904 0.7182; 0.5134 0.2400 0.7121; 0.3174 0.1754 0.9720; 0.4813 0.4156 0.9715; 0.3248 0.4810 0.2210; 0.4951 0.7684 0.2168; 0.3338 0.6781 0.4738; 0.5099 0.9175 0.4689; 0.3252 0.4942 0.7150; 0.5079 0.7611 0.7152; 0.3410 0.6599 0.9713; 0.4948 0.9138 0.9645; 0.6652 0.0009 0.2244; 0.8323 0.2269 0.2258; 0.6670 0.1624 0.4695; 0.8397 0.4122 0.4707; 0.6666 0.9987 0.7149; 0.8355 0.2291 0.7108; 0.6808 0.1691 0.9670; 0.8625 0.3972 0.9881; 0.6552 0.4966 0.2372; 0.8247 0.7724 0.2214; 0.6640 0.6761 0.4724; 0.8318 0.9231 0.4717; 0.6672 0.5213 0.7010; 0.8292 0.7639 0.7075; 0.6663 0.6953 0.9611; 0.8485 0.9147 0.9617"}}, "run_times": ["one route's r²SCAN+rVV10 relaxations and elastic bands in our DFT code, with starts and steps from PET-MAD (95 atoms): 1,025 s on 8 vCPUs (Intel Xeon).", "a search for paths with PET-MAD, and its r²SCAN+rVV10 saddles in our DFT code, 2 runs (95 atoms): 2,634 to 4,459 s each on 16 vCPUs (AMD EPYC, Intel Xeon).", "r²SCAN+rVV10 single points in our DFT code, with a search for lower electronic states and Bader charges (95 atoms): 737 s on 8 vCPUs (Intel Xeon).", "the phases, bands and saddle relaxed again in r²SCAN, in our DFT code, with steps from PET-MAD (95 atoms): 691 s on 8 vCPUs (Intel Xeon).", "r²SCAN single points in our DFT code, with a search for lower electronic states (95 atoms): 551 s on 8 vCPUs (Intel Xeon).", "the phases, bands and saddle relaxed again in PBEsol, in our DFT code, with steps from PET-MAD (95 atoms): 447 s on 8 vCPUs (Intel Xeon).", "PBEsol single points in our DFT code, with a search for lower electronic states (95 atoms): 106 s on 8 vCPUs (AMD EPYC).", "the phases, bands and saddle relaxed again in LDA, in our DFT code, with steps from PET-MAD (95 atoms): 508 s on 8 vCPUs (Intel Xeon).", "LDA single points in our DFT code, with a search for lower electronic states (95 atoms): 133 s on 8 vCPUs (AMD EPYC).", "HSE06 single points in our DFT code, with a search for lower electronic states (95 atoms): 1,750 s on 16 vCPUs (AMD EPYC).", "r²SCAN+rVV10 single points in our DFT code, with a search for lower electronic states and Berry phases (95 atoms): 461 s on 8 vCPUs (Intel Xeon).", "r²SCAN single points in our DFT code, with a search for lower electronic states and Berry phases (95 atoms): 493 s on 8 vCPUs (Intel Xeon).", "PBEsol single points in our DFT code, with a search for lower electronic states and Berry phases (95 atoms): 285 s on 8 vCPUs (Intel Xeon).", "LDA single points in our DFT code, with a search for lower electronic states and Berry phases (95 atoms): 228 s on 8 vCPUs (Intel Xeon)."]}